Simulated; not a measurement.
{"formula": "Fe4O5F3", "space_group": "Pc", "property": "band gap", "method": {"name": "HSE06, without phonons or spin–orbit coupling", "program": "dft", "known_error": "In our tests on 44 magnetic insulators of 3d metals, HSE06 missed the measured gap, mostly an edge of absorption, by 0.7 eV on average, and was usually too wide."}, "notes": ["Whether the gap is direct is judged in the zone of the magnetic cell, which is twice as large as the crystal's primitive cell and folds its bands.", "The remaining notes are on the crystal's structure and ground state.", "r²SCAN+U can choose the wrong magnetic order, or give one to a crystal that really has none."], "caution": "The crystal's structure or ground state is in some doubt; see the notes after the results.", "structure": {"cell": {"a": 5.516, "b": 4.59, "c": 10.162, "beta": 95.41}, "sites": [["Fe", "2a", 0, 0.1961, 0], ["Fe", "2a", 0.2422, 0.26, 0.7619], ["Fe", "2a", 0.4845, 0.2761, 0.5219], ["Fe", "2a", 0.7356, 0.2214, 0.2438], ["O", "2a", 0.2232, 0.0657, 0.5972], ["O", "2a", 0.2629, 0.435, 0.9264], ["O", "2a", 0.4987, 0.4598, 0.6936], ["O", "2a", 0.7173, 0.0453, 0.0783], ["O", "2a", 0.9842, 0.0403, 0.8255], ["F", "2a", -0.0029, 0.4566, 0.1727], ["F", "2a", 0.4778, 0.0541, 0.3424], ["F", "2a", 0.7702, 0.4508, 0.429]], "relaxed_in": "r²SCAN+U (U = 2.5 eV on Fe)", "starting_structure": "a calculated one from the Materials Project"}, "values": {"band_gap_eV": 2.09, "gap_type": "indirect, but nearly direct", "least_direct_gap_eV": 2.11, "sizes_of_the_largest_moments_within_atomic_spheres_μB": {"Fe": 3.97, "O": 0.11}}, "ground_state": {"method": "r²SCAN+U", "program": "dft", "energy_above_hull_meV_per_atom": 71, "band_gap_eV": 1.09, "magnetic_order": "antiferromagnetic"}, "notes_on_the_results": {"notes": ["The remaining notes are on the crystal's structure and ground state.", "Another structure of this formula, one from the Materials Project in space group Amm2, lies 5 meV per atom below the crystal."]}, "run_times": {"this_property": ["HSE06 single point with band energies (48 atoms, 18 k-points, bands at 10 k-points, spin-polarised): 4.3 min on 32 vCPUs (Intel Xeon)."]}}